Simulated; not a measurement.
{"formula": "Al3CrS6", "space_group": "R3", "property": "surface energy and band edges", "of": {"face": "(0 0 0 1)", "terminations": ["half a plane of Al, with 3 S at 1.49 Å and Cr at 2.64 Å beneath it as cut", "half a plane of Al, with 3 S at 1.51 Å and Al at 2.63 Å beneath it as cut"]}, "method": {"name": "r²SCAN on a slab, with HSE06 for the band edges that are marked so", "program": "dft"}, "notes": ["The cut leaves half of one plane on each side, and a face that ends in a whole plane can have very different values.", "The cut breaks 9.6 Al–S (2.42 to 2.43 Å) bonds per nm², for the two new faces together.", "The slab's two sides differ, so its energy and stress are their means, and any pair of numbers is in the order of the terminations.", "The slab is bare and stoichiometric. A learned potential (PET-OMat) chose its cut and starting positions, from which r²SCAN relaxed it, with its middle held.", "The remaining notes are on the crystal's structure and ground state.", "r²SCAN can choose the wrong magnetic order, or give one to a crystal that really has none."], "caution": "Some of these results are doubtful; see the notes after them.", "structure": {"cell": {"a": 6.009, "c": 16.947}, "sites": [["Al", "3a", 0, 0, 0], ["Al", "3a", 0, 0, 0.1782], ["Al", "3a", 0, 0, 0.4976], ["Cr", "3a", 0, 0, 0.8225], ["S", "9b", 0.0099, 0.3216, 0.0878], ["S", "9b", 0.0208, 0.6771, 0.5778]], "relaxed_in": "r²SCAN", "starting_structure": "a calculated one from the Alexandria database", "slab": {"atoms": 60, "thickness_A": 16.9, "surface_cell": {"a": 6.01, "b": 10.41, "gamma": 90.0}}}, "values": {"mean_surface_energy_J_per_m2": null, "ionisation_energy_eV": null, "electron_affinity_eV": null}, "ground_state": {"method": "r²SCAN", "program": "dft", "energy_above_hull_meV_per_atom": 38, "magnetic_order": "antiferromagnetic"}, "notes_on_the_results": {"notes": ["The slab, or the cell that it's set against, may not have kept the crystal's state of spins and orbitals, since the slab has under a quarter of that cell's gap. So its figures are unreliable, and none is given as a value.", "The remaining notes are on the crystal's structure and ground state.", "Without a U, the gap in r²SCAN of a compound with moments on an open d shell can be several times too narrow."], "on_the_method": {"known_error": "None applies, since it gives no value."}}, "run_times": {"this_property": ["The learned potential PET-OMat, first guess at the structure, which DFT may not use (20 atoms): 7 s on 4 vCPUs (AMD EPYC).", "The learned potential PET-OMat, screening and relaxations of candidate slabs, 6 runs: from 54 s (at most 96 atoms, 1 face) to 5.5 min (at most 200 atoms, 2 faces) on 16 vCPUs, summing to 14 min.", "r²SCAN single point, 27 runs (spin-polarised): from 6 s (20 atoms, 40 k-points) to 20 min (120 atoms, 35 k-points, cell with vacuum) on 16 vCPUs, summing to 82 min.", "r²SCAN relaxation in a fixed cell, 5 runs (spin-polarised, cell with vacuum): from 52 s (40 atoms, 6 k-points, 7 steps) to 15 min (100 atoms, 18 k-points, 11 steps) on 16 vCPUs, summing to 22 min.", "r²SCAN single point with band energies, 3 runs (spin-polarised): from 7 s (20 atoms, 24 k-points, bands at 1 k-point) to 11 min (100 atoms, 36 k-points, bands at 17 k-points, cell with vacuum) on 16 vCPUs, summing to 13 min.", "HSE06 single point with band energies (20 atoms, 24 k-points, bands at 3 k-points, spin-polarised): 62 s on 16 vCPUs (AMD EPYC).", "HSE06 single point, 2 runs (spin-polarised, cell with vacuum): 2.6 min (40 atoms, 6 k-points) and 12 min (60 atoms, 8 k-points) on 16 vCPUs (AMD EPYC).", "Together these used 39 vCPU-hours.", "These runs were for 6 cuts of its faces together."]}}